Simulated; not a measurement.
{"formula": "Mg2TiGa", "space_group": "P4/mmm", "property": "magnetic moments under pressure", "method": {"name": "r²SCAN, from cells of slightly less and more volume with the shape and atoms relaxed, at 0 K", "program": "dft", "known_error": "In our tests of r²SCAN on three strongly magnetic metals, the net moment's fall with pressure was within 12% of the measured one in two of them, but three times too small in YFe₂, and in 29 crystals whose d ln m/d ln V was 1 or more, another meta-GGA found no magnetic order in half, and typically differed by a factor of two in the rest."}, "notes": ["The remaining notes are on the crystal's structure and ground state.", "r²SCAN can give a metal moments that are too large, or that the real one lacks, and can choose the wrong order."], "values": {"log_moment_slope_with_log_volume": 1.02, "hydrostatic_bulk_modulus_GPa": 70.4}, "structure": {"cell": {"a": 4.105, "c": 4.27}, "sites": [["Mg", "2e", 0, 0.5, 0.5], ["Ti", "1a", 0, 0, 0], ["Ga", "1c", 0.5, 0.5, 0]], "relaxed_in": "r²SCAN", "starting_structure": "a calculated one from the Alexandria database"}, "ground_state": {"method": "r²SCAN", "program": "dft", "energy_above_hull_meV_per_atom": 85, "magnetic_order": "antiferromagnetic"}, "notes_on_the_results": {"notes": ["With 2% less and more volume (steps of 0.02 in ln V), and the shape and atoms relaxed, in the same magnetic order, the pressure changes by +1.47 and −1.35 GPa, which is a bulk modulus of 70.4 GPa. Each 1% of volume changes a by 0.34% and c by 0.32%.", "The integral of the spin density's size, which is 0.46 μB per atom, changes by −2.03% when squeezed and by +2.04% when stretched, so d ln m/d ln V is 1.02."]}, "run_times": {"this_property": ["r²SCAN relaxation in a fixed cell, 5 runs (8 atoms, 576 k-points, spin-polarised, 1 step): 5 to 12 s each on 16 vCPUs, summing to 44 s."]}}